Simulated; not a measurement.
{"step": "H2O* + O* → 2 OH*", "face": "CoAl(110)", "about": "Part of a network of reactions for the thermal atomic layer deposition of CoAl on itself. The slab was cut from the crystal at rev-vdW-DF2's lattice (a = 2.839 Å), and is 6.2 Å thick, with its lowest 50% of atoms held and Al and Co outermost. It's the face that NiAl and RhAl have lowest in rev-vdW-DF2, and its surface energy is 5% above that of CoAl's own lowest, (210), at the middle of the film's range of chemical potentials. In rev-vdW-DF2's tests of this slab with Cl, CO and an adatom, a finer k-mesh than the energies' moved an energy of adsorption by up to 0.02 eV (0.8%), a wider cell (where the site was the same) by 0.006 eV (0.3%), and more held layers by 0.04 eV (1.9%), where the percentages are of those energies' mean size. The clean slab has no moment in rev-vdW-DF2, but r²SCAN+rVV10 has a magnetic state that is 41 meV an atom lower, which isn't used.", "method": "Plane-wave PAW DFT in our DFT code. rev-vdW-DF2 made the structures and vibrations, from starts that learned potentials proposed, and r²SCAN+rVV10, optB88-vdW and RPBE are single points on those structures. optB88-vdW is close kin to rev-vdW-DF2, so their agreement shows little, and RPBE has no dispersion, so it binds large fragments too weakly. A star marks what is adsorbed. Each fragment is alone in its cell on a clean face, where a film that grows is crowded and rough. Energies are electronic, with no zero-point energy unless they say so. The slab is Al32Co32, with its lowest 32 atoms held, in a cell of 0.91 nm² by 22.5 Å, with a dipole correction. Its k-mesh is 2×2 shifted for structures and 3×3 shifted for energies, which are extrapolated from a Gaussian smearing of 0.2 eV. Each energy had a search for lower electronic states. rev-vdW-DF2's also tested for a magnet, and the other methods have spin only where it found one. Wavenumbers are with the slab held still, so by the reduced mass the stretch of a bond to one of its atoms is too low, by up to about half where that atom is much the lighter. Reactants and products are each at their lowest found, and apart, from runs that aren't among those timed here. Atoms count as bonded within 1.22 times the sum of their covalent radii plus 0.1 Å, and hollows of different stacking aren't told apart.", "search": "The learned potential PET-MAD began 18 scans and 40 guesses with the bonds half made, and refined the lowest, which it also tried at 24 other places. Another learned potential climbed from 32 copies of the lowest tops. DFT tried 3 of the lowest paths, and a lower one may exist. Moves between sites and conformers are taken to be faster than the step. One calculator jumped between all these structures, which is the likely cause of any warning on its trajectory's energy.", "known_errors": ["Against 15 barriers of small molecules on Ru, Rh, Ir and NiAl, derived from measurements (three are those of functionals that match molecular beams, one of them RPBE), the mean absolute error was 0.41 eV (46% of the mean size) in rev-vdW-DF2, 0.50 (55%) in r²SCAN+rVV10, 0.35 (39%) in optB88-vdW and 0.16 (18%) in RPBE. On average rev-vdW-DF2 put the 7 from the gas 0.56 eV (77%) too low, the 5 splittings on the surface 0.29 eV (31%) too low and the 3 recombinations 0.28 eV (22%) too high. In rev-vdW-DF2, 29 differences between them of over 0.2 eV (0.87 on average) were 58% off, and 86% had the right sign. So rev-vdW-DF2 missed our pass mark (0.2 eV and 25%, with differences under 50% off and 85% right in sign). RPBE met it. Trends between faces are barely tested. No measured case had a halogen, a precursor or a large ligand, or was on Mo or a silicide.", "A random 162 steps were searched again on PET-MAD alone, about three times as hard and from another seed. In rev-vdW-DF2 its top was over 0.1 eV lower (about 14% of a typical barrier) in 24, and that much higher in 11. Only 10 of the lower ones were converged saddles that lead to the products, and those were at most 0.5 eV lower.", "As a test of the program alone, VASP made r²SCAN+rVV10 single points on the same structures for 1099 steps of smaller fragments without spin. Its barriers differed from our DFT code's by a mean 0.004 eV (0.6% of their mean size), and by at most 0.03."], "outcome": "The top is a saddle that was converged on DFT's forces, with a negative curvature along its mode. DFT relaxations from its two sides gave the structures before and after it. Those could stop at 0.05 eV/Å, so either may be a shelf and no true minimum.", "top_above_the_reactants_eV": {"rev-vdW-DF2": -0.09, "r²SCAN+rVV10": -0.09, "optB88-vdW": -0.06, "RPBE": 0.04, "range": "0.13 eV, of values near zero (0.03 eV without RPBE)"}, "reaction_energy_eV": {"rev-vdW-DF2": -0.51, "r²SCAN+rVV10": -0.85, "optB88-vdW": -0.46, "RPBE": -0.18, "range": "0.67 eV, 134% of their mean size (0.39 eV without RPBE)", "signs": "agree"}, "rates": {"about": "By transition-state theory, at kT/h over the highest in free energy of the top and the two sides, with no tunnelling, diffusion or count of equivalent paths. Where two fragments meet, a constant is per site, and is to be multiplied by both coverages. The adsorbate's atoms vibrate harmonically on a rigid slab, with imaginary modes and those under 50 cm⁻¹ raised to that, which understates the entropy of what is loosely bound.", "°C": [200, 300, 400], "forward": {"rev-vdW-DF2_zero_point_change_to_the_top_eV": -0.1, "rev-vdW-DF2_prefactor_over_the_top_at_300_°C_per_s": "4.8e+11", "log10_rate_constant_per_s": {"rev-vdW-DF2": [13.0, 13.1, 13.0], "r²SCAN+rVV10": [13.0, 13.1, 13.1], "optB88-vdW": [13.0, 13.1, 12.9], "RPBE": [12.3, 12.2, 12.1], "range": [0.7, 0.9, 1.0], "range_without_RPBE": [0.0, 0.0, 0.2]}}, "backward": {"rev-vdW-DF2_zero_point_change_to_the_top_eV": -0.11, "rev-vdW-DF2_prefactor_over_the_top_at_300_°C_per_s": "7.7e+12", "log10_rate_constant_per_s": {"rev-vdW-DF2": [8.9, 9.9, 10.5], "r²SCAN+rVV10": [5.2, 6.9, 8.0], "optB88-vdW": [9.4, 10.4, 10.8], "RPBE": [11.7, 11.9, 12.1], "range": [6.5, 5.0, 4.1], "range_without_RPBE": [4.2, 3.5, 2.8]}}}, "in_rev-vdW-DF2": {"apart": {"H2O*": "O to 1 Al", "O*": "O to 2 Al and 1 Co", "OH*": "O to 1 Al and 2 Co"}, "along_the_path": {"before": {"eV_against_the_top_on_the_structures_mesh": -0.12, "parting_O1–H2_Å": 1.02, "forming_H2–O4_Å": 1.64, "bonded": "O to 1 Al; O to 1 Al and 2 Co"}, "top": {"eV_against_the_top_on_the_structures_mesh": 0.0, "parting_O1–H2_Å": 1.29, "forming_H2–O4_Å": 1.16, "bonded": "O to 1 Al; O to 1 Al and 2 Co"}, "after": {"eV_against_the_top_on_the_structures_mesh": -0.02, "parting_O1–H2_Å": 1.56, "forming_H2–O4_Å": 1.03, "bonded": "O to 1 Al; O to 1 Al and 2 Co"}}, "at_the_top": {"bonds_to_the_slab_Å": {"O1–Al(s)": [1.87], "O4–Al(s)": [1.82], "O4–Co(s)": [2.02, 2.03]}, "own_bonds_Å": {"O1–H3": 0.97, "H2–O4": 1.16}, "bader_charge_e": -1.48, "bader_charges_e": {"O1": -1.33, "H2": 0.63, "H3": 0.56, "O4": -1.34}, "work_function_eV": {"clean": 5.0, "with_it": 4.7}, "d_band_centre_of_the_bonded_atoms_when_clean_eV": -0.72, "largest_move_of_a_slab_atom_Å": 0.44, "wavenumbers_cm-1": "596i 128 253 281 378 433 496 708 761 1212 1513 3692", "structure_Å": "O1 0.00 0.00 2.13; H2 -1.05 0.69 1.83; H3 -0.16 -0.72 2.77; O4 -1.79 1.23 1.12; Al(s) 0.54 -0.42 0.39; Al(s) -3.02 2.09 0.11; Co(s) -1.97 -0.29 -0.22; Co(s) -0.43 1.89 -0.22"}}, "notes": ["In rev-vdW-DF2, r²SCAN+rVV10, optB88-vdW the top lies below the reactants or the products, so the barrier is only the rise to the higher of those."], "notes_on_the_results": {"doubts": ["The minimum just before the top, with the reactants side by side, lies 0.18 eV below them apart, so the barrier from there is that much higher."]}, "run_times": ["a search for a fragment's poses with the learned potential PET-MAD (67 atoms): 130 s on 16 vCPUs (AMD EPYC).", "a search for a step's saddles with the learned potential PET-MAD (68 atoms): 809 s on 16 vCPUs (AMD EPYC).", "rev-vdW-DF2 search for a saddle and its ends in our DFT code, with the learned potential PET-MAD choosing the steps (68 atoms): 598 s on 16 vCPUs (AMD EPYC).", "rev-vdW-DF2 relaxation of a slab in our DFT code (64 atoms): 17 s on 16 vCPUs (AMD EPYC).", "rev-vdW-DF2 single point on a slab in our DFT code, with a search for lower electronic states, 3 runs (64 to 68 atoms): 11 to 317 s each on 16 vCPUs (AMD EPYC).", "r²SCAN+rVV10 single point on a slab in our DFT code, with a search for lower electronic states, 2 runs (64 to 68 atoms): 57 to 62 s each on 16 vCPUs (AMD EPYC).", "optB88-vdW single point on a slab in our DFT code, with a search for lower electronic states, 2 runs (64 to 68 atoms): 23 to 39 s each on 16 vCPUs (AMD EPYC).", "RPBE single point on a slab in our DFT code, with a search for lower electronic states, 2 runs (64 to 68 atoms): 15 to 27 s each on 16 vCPUs (AMD EPYC).", "searches for saddles and their ends with a learned potential, and not DFT (68 atoms): 17 s on one shared H100.", "rev-vdW-DF2 force constants of an adsorbate by finite differences in our DFT code (68 atoms): 553 s on 16 vCPUs (Intel Xeon)."]}